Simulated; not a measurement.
{"formula": "ScFe2GeC", "space_group": "Cmcm", "property": "altermagnetism and spin splitting", "method": {"name": "r²SCAN", "program": "dft", "known_error": "Its classing of a given order agreed with a second analysis for all 137 antiferromagnets in our tests, so it is as sure as the calculated order and structure."}, "notes": ["The remaining notes are on the crystal's structure and ground state.", "r²SCAN puts the magnetic metals Cr, Fe and Co too low in energy beside many of their compounds, so one that has been made can seem unstable, most of all where that element is among its competing phases.", "r²SCAN can give a metal moments that are too large, or that the real one lacks, and can choose the wrong order."], "values": {"is_altermagnet": false, "largest_spin_moment_within_a_sphere_μB": 1.79, "best_other_order_less_best_altermagnet_meV_per_magnetic_atom": -155}, "structure": {"cell": {"a": 3.405, "b": 10.878, "c": 7.05}, "sites": [["Sc", "4c", 0, 0.4693, 0.25], ["Fe", "8f", 0, 0.1603, 0.0504], ["Ge", "4c", 0, 0.7413, 0.25], ["C", "4a", 0, 0, 0]], "relaxed_in": "r²SCAN", "starting_structure": "a calculated one from the Alexandria database"}, "ground_state": {"method": "r²SCAN", "program": "dft", "energy_above_hull_meV_per_atom": 59, "magnetic_order": "antiferromagnetic"}, "notes_on_the_results": {"notes": ["In the calculated order, spins are parallel out to 3.41 Å, and opposed in all of the Fe–Fe pairs at 3.56 Å and in none at 4.24 Å. The real crystal's pattern can be another.", "It isn't an altermagnet, since a translation takes one spin's atoms to the other's, which makes the two spins' bands the same at every k-point. Of the orders that were searched, the best altermagnet lies 155 meV per Fe higher. That compares the best order of each sort on the structure and k-points of the search's rougher runs, and so leaves out what each gains by relaxing."]}}